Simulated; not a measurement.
{"material": "monolayer GaSe on Y(0001)", "family": "contacts to monolayer semiconductors", "design": {"channel": "GaSe", "contact": "Y", "face": null}, "system": "monolayer GaSe on Y(0001)", "channel": "GaSe", "contact": "Y", "contact_structure": "hcp", "contact_face": "(0001)", "method": "One unstrained sheet on a slab of the contact, relaxed in r²SCAN+rVV10 by our DFT code, with 0.1 eV of Gaussian smearing, from a structure that the learned potential PET-MAD had chosen and relaxed. The free sheet's HSE06 band edges, with spin–orbit shifts from r²SCAN in VASP, are placed by the electrostatic potential at the sheet's innermost atoms. The values are the cells' weighted mean.", "check_against_measurements": {"summary": "Against published spectra of 18 monolayers on clean conductors (such as those of Bruix et al.), hole barriers were 0.20 eV off (root mean square, and 0.64 at worst), and the change from one channel to another 0.13 eV off, while three monolayer transistors' electron barriers (Xing et al. and Liu et al.) were 0.16 to 0.63 eV under the calculated ones. The change from one contact to another is much less sure: in those spectra it was 0.23 eV off, no better than predicting no change (0.20), and in devices, mostly of thicker flakes that were calculated as one sheet, it was 0.34 eV off against 0.42, a gain that rests on one laboratory's series, with only 5 of 14 large calculated changes measured at half their size or more. One more measured contact gave no result, as its relaxation didn't settle. A later comparison, with one spectrum each of MoSSe, WSSe, PtTe₂, phosphorene, arsenene and PbI₂ (such as that of Sakano et al.), was worse: their hole barriers were 0.38 eV off (0.73 for phosphorene), and a change of channel 0.41 eV, against 0.73 for predicting none. Beyond those, only the dichalcogenides of Mo and W, PtSe₂, InSe and GaSe were compared. The other properties, the metallic compounds and most of the other contacts weren't.", "properties": {"electron barrier": {"bar": "missed, with an error of 0.23 eV in a change of contact in spectra, against 0.20 for predicting no change, though it met the bar in devices and, over all the spectra, for a change of channel", "least_change_taken_as_resolved": "0.45 eV"}, "hole barrier": {"bar": "missed, with an error of 0.23 eV in a change of contact in spectra, against 0.20 for predicting no change, though it met the bar in devices and, over all the spectra, for a change of channel", "least_change_taken_as_resolved": "0.45 eV"}}, "failed": {"a barrier's change between two contacts, against spectra": "an error in a change of 0.23 eV, against a bar of 0.40 and 0.20 for predicting no change, though it beat that against devices"}}, "limits": "This is an ideal, clean and static contact to an undoped sheet, unlike a metal that is evaporated straight onto one. The free sheet's edges are moved rigidly, which leaves out the contact's screening of the gap and the mixing of their states. Barriers read from transistors can be far lower. Only pure Fe, Co and Ni have spin, and no charge density wave is looked for, though a contact's free top layer can relax into one. The sheet can shift one thin slab's work function by up to about 0.3 eV.", "caution": "Some of these results are doubtful; see the notes after them.", "definitions": "The electron barrier is the sheet's conduction edge less the Fermi level, and the hole barrier the Fermi level less its valence edge. The spacing is between the two facing planes of atoms. The work of separation parts the two without letting either relax.", "free_sheet": {"structure": "GaSe type", "lattice_A": [3.75, 3.75], "ionisation_energy_eV": 6.312, "electron_affinity_eV": 3.324}, "values": {"electron_barrier_eV": 1.946, "hole_barrier_eV": 1.042, "work_function_of_slab_underside_eV": 3.238, "vacuum_level_change_on_adding_sheet_eV": 2.279, "rigid_work_of_separation_J_per_m2": 4.58, "spacing_between_outer_planes_A": 1.876}, "cells": [{"contact_thickness": "4 planes", "contact_strains": [0.0223, 0.0223], "area_A2": 12.18, "weight": 0.5, "values": {"electron_barrier_eV": 1.943, "hole_barrier_eV": 1.045, "work_function_of_slab_underside_eV": 3.233, "vacuum_level_change_on_adding_sheet_eV": 2.281, "rigid_work_of_separation_J_per_m2": 4.575, "spacing_between_outer_planes_A": 1.873}, "largest_force_eV_per_A": 0.011, "structure_from_learned_potential": {"cell_A": [[3.75, 0.0, 0.0], [-1.875, 3.248, 0.0], [0.0, 0.0, 29.096]], "symbols": ["Ga", "Ga", "Se", "Se", "Y", "Y", "Y", "Y"], "positions_A": [[-0.022, 2.17, 20.866], [-1.9, 3.219, 19.034], [-0.021, 4.337, 22.096], [-0.0, 4.328, 17.265], [0.002, -0.001, 15.398], [0.0, 2.165, 12.522], [0.0, 0.0, 9.693], [0.0, 2.165, 7.0]]}, "structure_after_dft": {"cell_A": [[3.75, 0.0, 0.0], [-1.875, 3.248, 0.0], [0.0, 0.0, 29.096]], "symbols": ["Ga", "Ga", "Se", "Se", "Y", "Y", "Y", "Y"], "positions_A": [[-0.012, 2.161, 20.929], [-1.888, 3.248, 19.068], [-0.012, 4.326, 22.151], [-0.005, 4.33, 17.278], [-0.003, -0.002, 15.406], [0.0, 2.165, 12.475], [0.0, 0.0, 9.659], [0.0, 2.165, 6.925]]}}, {"contact_thickness": "5 planes", "contact_strains": [0.0223, 0.0223], "area_A2": 12.18, "weight": 0.5, "values": {"electron_barrier_eV": 1.948, "hole_barrier_eV": 1.04, "work_function_of_slab_underside_eV": 3.243, "vacuum_level_change_on_adding_sheet_eV": 2.276, "rigid_work_of_separation_J_per_m2": 4.586, "spacing_between_outer_planes_A": 1.878}, "largest_force_eV_per_A": 0.014, "structure_from_learned_potential": {"cell_A": [[3.75, 0.0, 0.0], [-1.875, 3.248, 0.0], [0.0, 0.0, 31.915]], "symbols": ["Ga", "Ga", "Se", "Se", "Y", "Y", "Y", "Y", "Y"], "positions_A": [[-0.027, 2.178, 23.685], [-1.877, 3.228, 21.851], [-0.028, 4.345, 24.914], [-0.002, 4.33, 20.083], [0.001, -0.0, 18.216], [0.0, 2.165, 15.34], [0.0, 0.0, 12.518], [0.0, 2.165, 9.692], [0.0, 0.0, 7.0]]}, "structure_after_dft": {"cell_A": [[3.75, 0.0, 0.0], [-1.875, 3.248, 0.0], [0.0, 0.0, 31.915]], "symbols": ["Ga", "Ga", "Se", "Se", "Y", "Y", "Y", "Y", "Y"], "positions_A": [[-0.015, 2.168, 23.732], [-1.88, 3.25, 21.869], [-0.015, 4.332, 24.954], [-0.005, 4.333, 20.089], [-0.002, 0.001, 18.21], [0.0, 2.165, 15.301], [0.0, 0.0, 12.503], [0.0, 2.165, 9.687], [0.0, 0.0, 6.964]]}}], "notes_on_the_results": {"notes": ["a bond in the sheet has changed by over 10%, so the barriers only say where the free sheet's edges would lie"]}, "run_times": ["starting structure from the learned potential PET-MAD, 2 runs (8 to 9 atoms): 21 to 22 s each on 16 vCPUs (AMD EPYC, Intel Xeon).", "r²SCAN+rVV10 relaxation in our DFT code, 2 runs (8 to 9 atoms): 23 to 41 s each on 16 vCPUs (AMD EPYC, Intel Xeon).", "r²SCAN+rVV10 single point in our DFT code, 2 runs (8 to 9 atoms): 24 to 32 s each on 16 vCPUs (AMD EPYC).", "r²SCAN+rVV10 single points on the whole and its two parts in our DFT code, 2 runs (8 to 9 atoms): 28 to 40 s each on 16 vCPUs (AMD EPYC, Intel Xeon)."]}